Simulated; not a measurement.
{"formula": "LaTeCl", "space_group": "P4/nmm", "property": "Seebeck coefficient against doping and temperature", "of": {"carriers": "electrons"}, "method": {"name": "Boltzmann equation at a constant relaxation time, on r²SCAN's bands with spin–orbit coupling and without rVV10", "program": "The DFT code and BoltzTraP2 26.3.1", "known_error": "In our tests on 18 doped crystals with gaps under 1 eV in r²SCAN, it missed 76 measured coefficients by 24 μV/K in the median, and nine in ten by under 100. Our checks add no k-points between the lines that a note describes, so a value can occasionally be off by several times what they show, above all where many bands cross near an edge, as in a supercell."}, "notes": ["Each mass is that of one parabolic band with as many electrons and the same conductivity or Seebeck coefficient. Those are of the electrons alone, and count the undoped crystal's own among them.", "The values without an axis are for grains of all orientations side by side.", "While one sign of carrier conducts, the coefficient depends on how the relaxation time changes with energy, and not on its length. The second set of values has scattering in proportion to the density of states, which in doped crystals missed measurements by more, nearly always falling short, and sometimes had the wrong sign.", "The highest power factor is sought among the dopings of 10¹⁷ to 10²¹ per cm³ that give the coefficient the carriers' own sign, and leave the Fermi level within 0.5 eV of the gap.", "Doping only moves the Fermi level in the static crystal's bands, which is crude at 10²¹ per cm³. Phonon drag and polarons are left out, and whether the crystal can be so doped or so heated isn't calculated.", "The remaining notes are on the crystal's structure and ground state.", "With spin–orbit coupling a gap in r²SCAN+rVV10 is usually too narrow, so it needn't be nearer the real one than the gap without."], "caution": "Some of these results are doubtful; see the notes after them.", "values": {"net_doping_per_cm3": [1e+18, 1e+19, 1e+20, 1e+21], "seebeck_coefficient_microvolt_per_K": {"300 K": [-396, -206, -65, null], "600 K": [-484, -291, -118, null], "900 K": [-316, -337, -159, null]}, "seebeck_coefficient_with_scattering_by_density_of_states_microvolt_per_K": {"300 K": [-352, -165, -40, null], "600 K": [-437, -244, -80, null], "900 K": [-396, -290, -112, null]}, "seebeck_coefficient_by_axis_microvolt_per_K": {"a": {"300 K": [-396, -206, -65, null], "600 K": [-484, -291, -119, null], "900 K": [-333, -338, -160, null]}, "c": {"300 K": [-397, -207, -65, null], "600 K": [-483, -291, -117, null], "900 K": [-242, -331, -153, null]}}, "conductivity_over_relaxation_time_1e18_per_ohm_m_s": {"300 K": [0.064, 0.63, 6.0, null], "600 K": [0.062, 0.61, 5.8, null], "900 K": [0.1, 0.59, 5.6, null]}, "conductivity_over_relaxation_time_by_axis_1e18_per_ohm_m_s": {"a": {"300 K": [0.079, 0.79, 7.4, null], "600 K": [0.077, 0.76, 7.2, null], "900 K": [0.13, 0.74, 7.0, null]}, "c": {"300 K": [0.032, 0.32, 3.1, null], "600 K": [0.031, 0.31, 3.0, null], "900 K": [0.057, 0.3, 2.8, null]}}, "undoped_seebeck_coefficient_microvolt_per_K": {"300 K": -306, "600 K": -168, "900 K": -127}, "undoped_seebeck_coefficient_with_scattering_by_density_of_states_microvolt_per_K": {"300 K": -744, "600 K": -464, "900 K": -349}, "undoped_seebeck_coefficient_by_axis_microvolt_per_K": {"a": {"300 K": -480, "600 K": -226, "900 K": -156}, "c": {"300 K": 226, "600 K": 42, "900 K": -15}}, "undoped_conductivity_over_relaxation_time_1e18_per_ohm_m_s": {"300 K": 1.8e-06, "600 K": 0.0045, "900 K": 0.08}, "undoped_conductivity_over_relaxation_time_by_axis_1e18_per_ohm_m_s": {"a": {"300 K": 2e-06, "600 K": 0.0053, "900 K": 0.096}, "c": {"300 K": 1.3e-06, "600 K": 0.0029, "900 K": 0.048}}, "undoped_carriers_of_each_sign_per_cm3": {"300 K": 18000000000000.0, "600 K": 4.7e+16, "900 K": 8.9e+17}, "fermi_level_above_the_conduction_band_bottom_eV": {"300 K": [-0.05, 0.02, 0.16, null], "600 K": [-0.16, -0.04, 0.14, null], "900 K": [-0.26, -0.11, 0.12, null]}, "conductivity_mass_in_electron_masses": {"300 K": [0.44, 0.45, 0.47, null], "600 K": [0.46, 0.46, 0.48, null], "900 K": [0.48, 0.48, 0.5, null]}, "seebeck_mass_in_electron_masses": {"300 K": [0.47, 0.47, 0.48, null], "600 K": [0.47, 0.47, 0.48, null], "900 K": [0.47, 0.47, 0.48, null]}, "highest_power_factor_over_relaxation_time_1e10_W_per_m_K2_s": {"300 K": 3.0, "600 K": 8.2, "900 K": 14}, "doping_at_that_power_factor_per_cm3": {"300 K": 3e+19, "600 K": 7e+19, "900 K": 1e+20}, "seebeck_coefficient_at_that_power_factor_microvolt_per_K": {"300 K": -132, "600 K": -138, "900 K": -145}, "gap_of_these_bands_eV": 0.69}, "structure": {"origin_choice": 2, "cell": {"a": 4.535, "c": 8.274}, "sites": [["La", "2c", 0.25, 0.25, 0.241], ["Te", "2c", 0.25, 0.25, 0.6389], ["Cl", "2a", 0.75, 0.25, 0]], "relaxed_in": "r²SCAN+rVV10", "starting_structure": "a calculated one from the Materials Project"}, "ground_state": {"method": "r²SCAN+rVV10", "program": "dft", "energy_above_hull_meV_per_atom": 0, "magnetic_order": "none"}, "notes_on_the_results": {"notes": ["The undoped crystal's own electrons and holes change the coefficient by 10 μV/K or more up to 10¹⁸ per cm³ at 900 K, and the second set's often at heavier doping and lower temperature too. Those values hang on the gap, and on giving electrons and holes the same relaxation time. r²SCAN usually makes a gap too narrow. HSE06 gives these bands a gap of 0.89 eV.", "The bands have a gap of 0.69 eV, against a gap of 0.93 eV without spin–orbit coupling. r²SCAN puts empty f bands too low and filled ones too high, so these results would be unreliable if the narrow f bands of La lay near a band edge, which this calculation doesn't tell.", "Within 0.3 eV of their bottom, the conduction bands have minima at Γ (one valley).", "The sums count the calculated bands' states within 1.2 eV of the band edges, with BoltzTraP2's limit on the Fermi function's argument (fd._FD_XMAX) set to 60. For the second set, our script finds the mean squared velocity at each energy in bins of 0.005 meV, on up to eight randomly shifted k-meshes.", "BoltzTraP2 interpolated the bands from 166 k-points that symmetry leaves distinct, and misses further points near the edges by about 1 meV. The crystal's lattice planes lie up to 8.3 Å apart, so each k-point near a band edge was put on a line of 12 across the zone, at right angles to those planes. As a check, the sums were repeated with lines of half as many, and with a Fourier series that is smoother from one line to the next, each time with other random shifts. That changes the given tables of Seebeck coefficients and conductivities by 2% or less, with a coefficient's size taken as at least 86 μV/K and at most 500.", "The undoped values hang on the gap, and the coefficient above all on the assumption that electrons and holes have the same relaxation time. At 300 and 600 K they hold only for a perfect crystal, since a real one's defects can outnumber so few carriers.", "A null Seebeck coefficient at one doping is where the Fermi level would lie over 0.5 eV beyond the gap, which wasn't calculated.", "The remaining notes are on the crystal's structure and ground state.", "At its size, the gap in r²SCAN+rVV10 is typically 20 to 40% too narrow, by our tests, and can be under half the real one."]}, "run_times": {"this_property": ["r²SCAN single point, 2 runs (6 atoms): 5 s (75 k-points) and 8 s (216 k-points) on 4 vCPUs (AMD EPYC).", "r²SCAN single point with band energies, 2 runs (6 atoms, 128 k-points): 8 s (bands at 3 k-points) and 12 s (bands at 91 k-points) on 4 vCPUs (AMD EPYC).", "r²SCAN+SOC single point with band energies, 3 runs (6 atoms, 100 k-points): from 8 s (bands at 32 k-points) to 9 s (bands at 23 k-points) on 16 vCPUs (AMD EPYC), summing to 26 s.", "r²SCAN+SOC single point with band energies (6 atoms, 100 k-points, bands at 102 k-points): 79 s on 4 vCPUs (Intel Xeon).", "BoltzTraP2, band interpolation and Boltzmann transport, 3 runs (6 atoms, 5 bands): from 7 s to 9 s (both of those: 166 irreducible k-points) on 4 vCPUs (AMD EPYC), summing to 24 s.", "BoltzTraP2, band interpolation and search for valleys (6 atoms, 5 bands, 70 irreducible k-points): 2 s on 4 vCPUs (AMD EPYC).", "Together these used 16 vCPU-minutes."]}}